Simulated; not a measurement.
{"formula": "Na2CrBr4", "space_group": "C2/m", "property": "effective masses", "method": {"name": "r²SCAN+U+rVV10 without spin–orbit coupling or phonons, as the bare bands' conductivity masses, averaged over each edge's carriers at 300 K", "program": "The DFT code and BoltzTraP2 26.3.1"}, "notes": ["A carrier's mass is the harmonic mean over directions.", "The distance to the next band is the least at one k-point, among the states within 0.1 eV of the edge.", "The moments are held in their order, which a real crystal may have lost at 300 K. Another order, even of nearly the same energy, can halve or double a heavy mass.", "These masses can depend strongly on the U, and with the same U two codes differed by a quarter in one of our tests. Real carriers in such a crystal may hop as small polarons, which are left out.", "The remaining notes are on the crystal's structure and ground state.", "In our tests on five chlorides and bromides, the gap in r²SCAN with a U was up to 1.5 eV too narrow.", "r²SCAN+U+rVV10 can choose the wrong magnetic order, or give one to a crystal that really has none."], "caution": "Some of these results are doubtful; see the notes after them.", "values": {"electron_mass_mₑ": 3.4, "electron_masses_by_direction_mₑ": {"along b": 2.3, "at 19° from [101]": 2.4, "at 18° from [10−1]": 27}, "electron_density_of_states_mass_mₑ": 4.6, "effective_density_of_conduction_states_at_300_K_per_cm3": 2.5e+20, "distance_to_the_next_conduction_band_of_its_spin_eV": 2.11, "hole_mass_mₑ": 7.3, "hole_masses_by_direction_mₑ": {"at 29° from c": 4.3, "along b": 7.5, "at 4° from [101]": 20}, "hole_density_of_states_mass_mₑ": 6.3, "effective_density_of_valence_states_at_300_K_per_cm3": 4e+20, "distance_to_the_next_valence_band_of_its_spin_eV": 0.82}, "structure": {"cell": {"a": 8.295, "b": 11.419, "c": 4.084, "beta": 90.61}, "sites": [["Na", "4e", 0.25, 0.25, 0], ["Cr", "2c", 0, 0, 0.5], ["Br", "4h", 0, 0.2268, 0.5], ["Br", "4i", 0.2304, 0, 0.9241]], "relaxed_in": "r²SCAN+U+rVV10 (U = 1 eV on Cr)", "starting_structure": "a calculated one, made by putting other elements into a structure from the Materials Project or the Crystallography Open Database and relaxing it with the learned potential PET-OMat"}, "ground_state": {"method": "r²SCAN+U+rVV10", "program": "dft", "energy_above_hull_meV_per_atom": 16, "magnetic_order": "antiferromagnetic"}, "notes_on_the_results": {"notes": ["The gap of these bands, 1.56 eV, is well under HSE06's, 3.10, but HSE06 can overstate the gaps of such compounds, so either may be the nearer.", "The magnetic cell is twice as large as the crystal's primitive cell. That folds the bands, so the next band can be the same one, brought from another wavevector."], "on_the_method": {"known_error": "We have no test on magnets or on bands as narrow as its electrons' and holes', whose masses depend strongly on the functional and the U, and whose real carriers often hop as small polarons."}}, "run_times": {"this_property": ["r²SCAN+U+rVV10 single point with band energies, 6 runs (14 atoms, 5×5×5 k-mesh, spin-polarised): from 16 s (bands at 1 k-point) to 80 s (bands at 320 k-points) on 16 vCPUs (Intel Xeon), summing to 4.3 min.", "BoltzTraP2, band interpolation and Boltzmann transport (14 atoms, 4 bands, 323 irreducible k-points): 3 s on 4 vCPUs (Intel Xeon).", "Together these used 70 vCPU-minutes."]}}